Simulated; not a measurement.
{"material": "ZrN on BP(001)", "family": "semiconductors under one contact", "design": {"semiconductor": "BP", "face": "(001)", "contact": "ZrN"}, "name": "ZrN on BP(001)", "semiconductor": "BP", "semiconductor_face": "(001)", "contact": "ZrN", "contact_structure": "rock salt", "contact_space_group": "Fm-3m", "spin": "none, so any magnetic order is left out", "terminating_element": null, "segregated_element": null, "method": "Periodic cells of alternating semiconductor and contact, each with two interfaces and its own orientation of the contact, which takes the strain. The learned potential PET-MAD chose each cell's endings and arrangement. Our DFT code then relaxed all but the semiconductor's middle in r²SCAN (PAW, 480 eV). A barrier joins r²SCAN's Fermi level to the bulk's HSE06 band edges through the electrostatic potential in that middle, with spin–orbit coupling in the valence edge. It and the interface energy are means of the cell's two interfaces. The interface energy is against the bulk semiconductor and the strained contact, whose strain energy is the learned potential's, at the chemical potentials given, which are in the middle of any range that is left free, and against the pure element for any added atoms. That with no reservoir has each cell at the potentials that favour it least, of those that the two crystals allow. A relaxation has settled once its forces are under 0.12 eV/Å and the next step promises under 0.03 eV, or once they are under 0.35 eV/Å and two steps have gained under 0.03 eV.", "check_against_measurements": {"summary": "The calculated electron barriers were compared with 84 published values, for cleanly laid metals and a few silicides on 16 semiconductors, and their difference between two semiconductors under one contact was 0.42 eV off (root mean square), or 0.38 eV without two partly finished cases. Diamond, SiC, GaN and ZnO were then set aside, as their barriers had been 0.6 to 1.2 eV off in separate checks of changing the contact, and on the other eleven it was 0.30 eV off, against 0.58 eV for predicting none, with barriers that were 0.16 eV too low on average, and nearly 0.4 eV on ZnS, ZnTe and CdTe. The difference between two contacts on one III–V crystal was worse than predicting none, and so was that between two nitrides or other such compounds on Si or Ge. On Ge, counting a later comparison, six of the seven contacts that were calculated under 0.35 eV measure 0.49 to 0.60. The ordered alloys, InAs, GaSb, AlSb, AlP, BP, BAs, BeTe, CdSe, the polar faces of CdS, compound contacts on any of these but Si and Ge, hole barriers, interface energies and the effect of changing the face are unchecked.", "properties": {"electron barrier": {"bar": "missed, with an error in a change of 0.42 eV, against a bar of 0.40 and 1.50 for predicting no change, once two partly finished cases are counted", "least_change_taken_as_resolved": "0.45 eV"}}, "failed": {"a barrier's change between two contacts on one III–V crystal": "an error in a change of 0.22 eV, against a bar of 0.40 and 0.17 for predicting no change", "a barrier's change between two nitrides or other such compounds on Si or Ge": "an error in a change of 0.36 eV, against a bar of 0.40 and 0.26 for predicting no change"}}, "notes": ["with one cell, the barrier is that of the arrangement found, and another search could give a different one", "every interface is clean and at 0 K; the search lets the outer 3 to 4 Å of each crystal mix, which for a reactive metal can take up most or all of the contact, as that may be only 11 Å thick", "the search is short and can miss the lowest arrangement, and the barriers have no image lowering or band bending", "the k-mesh is shifted to leave out the zone's centre, so states at a band's very edge aren't sampled; a negative barrier means that the Fermi level lies in the band, and its size is rough", "VASP supplied the band edges' small steps from the k-mesh to the true extrema, and the spin–orbit shift"], "caution": "Some of these results are doubtful; see the notes after them.", "electron_barrier_eV": 1.52, "hole_barrier_eV": 0.43, "hse06_band_gap_eV": 1.95, "interface_energy_J_per_m2": 0.8, "interface_energy_with_no_reservoir_J_per_m2": 1.18, "values_are": "means over the cells", "cells_without_a_result": 0, "barrier_standard_error_eV": 0.14, "barrier_standard_error_is": "from the 0.14 eV by which such a contact's cells usually scatter", "chemical_potentials_against_the_elements_eV": {"B": -0.48, "P": -0.48, "Zr": -1.94, "N": -1.94}, "cells": [{"contact_face": "(100)", "contact_strains_percent": [-1.2, -1.2], "area_angstrom2": 41.1, "formula": "B36N24P40Zr24", "electron_barrier_eV": 1.52, "hole_barrier_eV": 0.43, "interface_energy_J_per_m2": 0.8, "k_mesh": [4, 4, 1], "largest_force_eV_per_angstrom": 0.093, "relaxation_settled": true, "thickest_mixed_layer_angstrom": 0.0, "contact_atoms": 48, "contact_atoms_over_3.6_angstrom_from_the_semiconductors": 36, "structure_from_the_learned_potential": {"lattice_angstrom": [[6.409, 0.0, 0.0], [0.0, 6.409, 0.0], [0.005, -0.001, 37.498]], "species": ["N", "N", "N", "N", "Zr", "Zr", "Zr", "Zr", "N", "N", "Zr", "Zr", "Zr", "Zr", "N", "N", "P", "P", "P", "P", "B", "B", "B", "B", "P", "P", "P", "P", "B", "B", "B", "B", "P", "P", "P", "P", "B", "B", "B", "B", "P", "P", "P", "P", "B", "B", "B", "B", "P", "P", "P", "P", "B", "B", "B", "B", "P", "P", "P", "P", "B", "B", "B", "B", "P", "P", "P", "P", "B", "B", "B", "B", "P", "P", "P", "P", "B", "B", "B", "B", "P", "P", "P", "P", "B", "B", "B", "B", "P", "P", "P", "P", "N", "N", "Zr", "Zr", "Zr", "Zr", "N", "N", "Zr", "Zr", "Zr", "Zr", "N", "N", "N", "N", "N", "N", "N", "N", "Zr", "Zr", "Zr", "Zr", "N", "N", "N", "N", "Zr", "Zr", "Zr", "Zr"], "cartesian_positions_angstrom": [[1.601, 3.203, -15.234], [4.806, 3.203, -15.233], [1.601, 6.409, -15.234], [4.806, 6.409, -15.233], [3.201, 1.602, -15.296], [6.405, 1.602, -15.296], [3.201, 4.806, -15.293], [6.405, 4.806, -15.293], [6.408, 1.602, -13.031], [3.203, 1.602, -13.031], [1.599, 3.205, -12.94], [4.804, 3.205, -12.94], [1.6, 6.405, -12.94], [4.804, 6.405, -12.94], [6.407, 4.806, -12.959], [3.202, 4.806, -12.959], [1.603, 2.746, -10.192], [1.605, 0.457, -10.192], [4.808, 0.457, -10.193], [4.808, 2.747, -10.191], [0.001, 3.105, -9.08], [3.205, 3.104, -9.08], [0.001, 0.102, -9.081], [3.206, 0.1, -9.08], [3.206, 4.806, -8.058], [0.002, 4.808, -8.059], [3.206, 1.602, -7.834], [6.41, 1.603, -7.834], [4.808, 4.809, -6.878], [1.603, 4.807, -6.877], [1.603, 1.604, -6.737], [4.807, 1.603, -6.737], [1.603, -0.023, -5.671], [1.603, 3.229, -5.67], [4.808, -0.023, -5.67], [4.808, 3.23, -5.671], [3.206, 3.22, -4.534], [3.205, -0.015, -4.534], [6.409, 3.22, -4.534], [6.41, -0.015, -4.534], [3.205, 4.807, -3.399], [3.205, 1.602, -3.399], [6.409, 4.807, -3.399], [6.409, 1.602, -3.399], [4.807, 1.602, -2.266], [4.807, 4.807, -2.266], [1.602, 1.602, -2.266], [1.602, 4.807, -2.266], [4.807, 3.205, -1.133], [4.807, 0.0, -1.133], [1.602, 3.205, -1.133], [1.602, 0.0, -1.133], [0.0, 0.0, 0.0], [0.0, 3.205, 0.0], [3.205, 0.0, 0.0], [3.205, 3.205, 0.0], [0.0, 1.602, 1.133], [0.0, 4.807, 1.133], [3.205, 1.602, 1.133], [3.205, 4.807, 1.133], [1.602, 4.807, 2.266], [1.602, 1.602, 2.266], [4.807, 4.807, 2.266], [4.807, 1.602, 2.266], [1.602, 0.0, 3.399], [1.602, 3.205, 3.399], [4.807, 0.0, 3.399], [4.807, 3.205, 3.399], [3.189, 3.206, 4.535], [3.19, -0.001, 4.535], [0.015, 3.205, 4.535], [0.015, 0.0, 4.535], [3.179, 4.806, 5.673], [3.18, 1.602, 5.67], [0.023, 4.806, 5.671], [0.024, 1.602, 5.671], [4.806, 1.602, 6.737], [4.806, 4.807, 6.739], [1.6, 4.808, 6.88], [1.602, 1.602, 6.878], [4.804, 6.41, 7.836], [4.804, 3.203, 7.834], [1.6, 3.203, 8.059], [1.6, 6.41, 8.06], [3.302, 3.202, 9.081], [3.303, 6.407, 9.082], [6.305, 3.204, 9.08], [6.305, 6.407, 9.082], [3.66, 1.6, 10.193], [3.659, 4.804, 10.193], [5.949, 1.601, 10.193], [5.948, 4.804, 10.194], [1.602, 3.202, 12.953], [1.602, 6.407, 12.953], [6.409, 1.6, 12.938], [6.409, 4.805, 12.938], [3.2, 1.6, 12.938], [3.2, 4.804, 12.938], [4.807, 3.202, 13.027], [4.807, 6.407, 13.027], [1.601, 3.202, 15.292], [1.601, 6.407, 15.292], [4.806, 3.203, 15.296], [4.806, 6.407, 15.296], [3.206, 1.6, 15.231], [3.206, 4.805, 15.232], [6.409, 1.6, 15.231], [6.409, 4.805, 15.232], [4.808, 3.202, 17.617], [4.808, 6.407, 17.617], [1.604, 3.202, 17.612], [1.604, 6.407, 17.612], [6.411, 1.6, 17.579], [6.411, 4.804, 17.58], [3.202, 1.6, 17.579], [3.202, 4.804, 17.58], [3.207, 1.6, 19.879], [3.207, 4.805, 19.883], [6.412, 1.6, 19.879], [6.412, 4.805, 19.883], [4.808, 6.406, 19.918], [4.808, 3.205, 19.918], [1.603, 6.406, 19.916], [1.603, 3.205, 19.916]]}, "structure_relaxed_in_r2scan": {"lattice_angstrom": [[6.409, 0.0, 0.0], [0.0, 6.409, 0.0], [0.003, 0.0, 37.406]], "species": ["N", "N", "N", "N", "Zr", "Zr", "Zr", "Zr", "N", "N", "Zr", "Zr", "Zr", "Zr", "N", "N", "P", "P", "P", "P", "B", "B", "B", "B", "P", "P", "P", "P", "B", "B", "B", "B", "P", "P", "P", "P", "B", "B", "B", "B", "P", "P", "P", "P", "B", "B", "B", "B", "P", "P", "P", "P", "B", "B", "B", "B", "P", "P", "P", "P", "B", "B", "B", "B", "P", "P", "P", "P", "B", "B", "B", "B", "P", "P", "P", "P", "B", "B", "B", "B", "P", "P", "P", "P", "B", "B", "B", "B", "P", "P", "P", "P", "N", "N", "Zr", "Zr", "Zr", "Zr", "N", "N", "Zr", "Zr", "Zr", "Zr", "N", "N", "N", "N", "N", "N", "N", "N", "Zr", "Zr", "Zr", "Zr", "N", "N", "N", "N", "Zr", "Zr", "Zr", "Zr"], "cartesian_positions_angstrom": [[1.6, 3.199, -15.211], [4.804, 3.199, -15.208], [1.6, 6.412, -15.211], [4.804, 6.412, -15.208], [3.205, 1.601, -15.286], [6.404, 1.601, -15.286], [3.204, 4.805, -15.291], [6.406, 4.805, -15.291], [6.408, 1.601, -13.042], [3.202, 1.601, -13.042], [1.6, 3.21, -12.944], [4.805, 3.21, -12.946], [1.6, 6.401, -12.945], [4.805, 6.401, -12.946], [6.408, 4.805, -12.983], [3.202, 4.805, -12.983], [1.602, 2.758, -10.198], [1.602, 0.444, -10.198], [4.807, 0.444, -10.198], [4.807, 2.758, -10.198], [0.0, 3.105, -9.09], [3.205, 3.105, -9.09], [0.0, 0.098, -9.09], [3.205, 0.098, -9.09], [3.205, 4.806, -8.055], [0.0, 4.806, -8.054], [3.205, 1.602, -7.845], [6.409, 1.602, -7.846], [4.807, 4.806, -6.88], [1.603, 4.807, -6.88], [1.602, 1.602, -6.745], [4.807, 1.601, -6.745], [1.603, -0.024, -5.675], [1.603, 3.227, -5.676], [4.807, -0.024, -5.675], [4.807, 3.227, -5.675], [3.205, 3.22, -4.537], [3.205, -0.016, -4.537], [6.41, 3.22, -4.537], [6.41, -0.016, -4.537], [3.205, 4.807, -3.399], [3.205, 1.602, -3.399], [6.409, 4.807, -3.399], [6.409, 1.602, -3.399], [4.807, 1.602, -2.266], [4.807, 4.807, -2.266], [1.602, 1.602, -2.266], [1.602, 4.807, -2.266], [4.807, 3.205, -1.133], [4.807, 0.0, -1.133], [1.602, 3.205, -1.133], [1.602, 0.0, -1.133], [0.0, 0.0, 0.0], [0.0, 3.205, 0.0], [3.205, 0.0, 0.0], [3.205, 3.205, 0.0], [0.0, 1.602, 1.133], [0.0, 4.807, 1.133], [3.205, 1.602, 1.133], [3.205, 4.807, 1.133], [1.602, 4.807, 2.266], [1.602, 1.602, 2.266], [4.807, 4.807, 2.266], [4.807, 1.602, 2.266], [1.602, 0.0, 3.399], [1.602, 3.205, 3.399], [4.807, 0.0, 3.399], [4.807, 3.205, 3.399], [3.189, 3.205, 4.538], [3.189, 0.0, 4.538], [0.016, 3.205, 4.538], [0.016, -0.0, 4.538], [3.18, 4.807, 5.677], [3.181, 1.602, 5.677], [0.021, 4.807, 5.677], [0.022, 1.602, 5.677], [4.806, 1.602, 6.748], [4.805, 4.806, 6.748], [1.601, 4.807, 6.883], [1.602, 1.603, 6.882], [4.806, 6.409, 7.85], [4.806, 3.204, 7.85], [1.601, 3.205, 8.058], [1.601, 6.41, 8.058], [3.302, 3.204, 9.095], [3.302, 6.409, 9.095], [6.31, 3.204, 9.095], [6.309, 6.409, 9.095], [3.648, 1.602, 10.204], [3.648, 4.806, 10.203], [5.964, 1.602, 10.204], [5.963, 4.806, 10.204], [1.603, 3.204, 12.995], [1.603, 6.407, 12.995], [6.416, 1.601, 12.957], [6.415, 4.805, 12.956], [3.198, 1.6, 12.957], [3.198, 4.805, 12.956], [4.807, 3.204, 13.054], [4.807, 6.406, 13.054], [1.603, 3.202, 15.305], [1.603, 6.409, 15.305], [4.807, 3.2, 15.3], [4.807, 6.41, 15.3], [3.209, 1.601, 15.222], [3.209, 4.805, 15.224], [6.405, 1.601, 15.222], [6.405, 4.805, 15.224], [4.807, 3.207, 17.584], [4.807, 6.404, 17.584], [1.602, 3.206, 17.587], [1.603, 6.406, 17.587], [6.409, 1.601, 17.572], [6.411, 4.806, 17.576], [3.205, 1.601, 17.572], [3.204, 4.806, 17.576], [3.202, 1.601, 19.839], [3.203, 4.805, 19.837], [6.413, 1.6, 19.839], [6.412, 4.805, 19.836], [4.808, 6.407, 19.852], [4.808, 3.203, 19.852], [1.603, 6.406, 19.848], [1.603, 3.204, 19.848]]}}], "notes_on_the_results": {"notes": ["in cell 1 the two interfaces together are rich in the semiconductor's anions, as the search could choose among a face's endings and add atoms; a real contact with fewer to draw on could have another barrier", "the search could add or remove atoms at the chemical potentials given, as if from a reservoir, and the interface energy includes what that gained; had the two crystals been their only source, with pure elements left over, the same cells would give 1.18 J/m², or less if those elements reacted in turn"]}, "run_times": ["structure search with the learned potential PET-MAD, 2 runs (124 to 155 atoms): 713 to 804 s each on 16 vCPUs (AMD EPYC).", "r²SCAN relaxation in our DFT code (124 atoms): 51 s on 16 vCPUs (AMD EPYC).", "r²SCAN single point in our DFT code (124 atoms): 260 s on 16 vCPUs (Intel Xeon)."]}